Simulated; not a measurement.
{"formula": "Pa2Br8Cl", "space_group": "C2/m", "property": "band gap", "method": {"name": "HSE06, without phonons or spin–orbit coupling", "program": "dft", "known_error": "We have no test on such magnets, and in our tests on four magnetic dioxides of actinides HSE06 missed the measured gap by 0.3 eV on average."}, "notes": ["HSE06 with spin–orbit coupling isn't set up here for magnets.", "Spin–orbit coupling, which is left out, splits a partly filled f shell, and may change this gap markedly.", "Coordinates of k are in the reciprocal axes of the conventional cell.", "The remaining notes are on the crystal's structure and ground state.", "Few compounds of Pa have been made, so a missing competing phase is likelier than usual.", "A partly filled 5f shell has several states in r²SCAN, and a calculation can end in one that is up to 0.1 eV per atom above the lowest, with another gap and another ranking of the magnetic orders.", "r²SCAN puts the filled 5f levels of protactinium too high and the empty ones too low, so the real gap may be much wider than r²SCAN's, as it was by 1.5 to 2 eV in our tests of three dioxides.", "r²SCAN+rVV10 can choose the wrong magnetic order, or give one to a crystal that really has none."], "caution": "The crystal's structure or ground state is in some doubt; see the notes after the results.", "structure": {"cell": {"a": 8.169, "b": 12.231, "c": 8.362, "beta": 64.97}, "sites": [["Pa", "4i", 0.1944, 0, 0.2039], ["Br", "4i", 0.1835, 0, 0.5567], ["Br", "4i", 0.5595, 0, 0.1705], ["Br", "8j", 0.1932, 0.2163, 0.2329], ["Cl", "2a", 0, 0, 0]], "relaxed_in": "r²SCAN+rVV10", "starting_structure": "a calculated one from the Alexandria database"}, "values": {"band_gap_eV": 0.26, "gap_type": "direct", "valence_top_at": "zone-boundary point k = (0, 1, 0.5)", "conduction_bottom_at": "zone-boundary point k = (0, 1, 0.5)", "least_direct_gap_eV": 0.26, "band_gap_with_spin_orbit_eV": null, "sizes_of_the_largest_moments_within_atomic_spheres_μB": {"Pa": 0.49}}, "ground_state": {"method": "r²SCAN+rVV10", "program": "dft", "energy_above_hull_meV_per_atom": 21, "band_gap_eV": 0.09, "band_gap_with_spin_orbit_eV": 0.0, "magnetic_order": "ferromagnetic", "kind_of_order_is_decided_in_this_method": false}, "notes_on_the_results": {"notes": ["Both edges belong to the majority spin.", "The remaining notes are on the crystal's structure and ground state.", "The crystal's relaxation moved far from the starting structure.", "The ground state's moments on protactinium are the spins alone, without the orbital moments that spin–orbit coupling brings. The real moments on protactinium, and their order, may be quite different, or they may vanish.", "The magnetic order is undecided, since the runs disagree on how the lowest states rank."]}, "run_times": {"this_property": ["HSE06 single point with band energies, 3 runs (11 atoms, 3×3×3 k-mesh, bands at 5 k-points, spin-polarised): 3.8 to 5.1 min each on 16 vCPUs, summing to 13 min.", "PBEsol+U single point, 2 runs (11 atoms, 8 k-points, spin-polarised): 12 to 25 s each on 4 vCPUs (Intel Xeon).", "PBEsol+U search for the lowest filling of the orbitals (11 atoms, 8 k-points, spin-polarised, light settings): 37 s on 4 vCPUs (Intel Xeon).", "Together these used 3.6 vCPU-hours."]}}